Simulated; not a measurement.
{"formula": "Rb5Li6B11O22", "space_group": "C2", "property": "the band gap as a Kohn–Sham gap plus an explicit derivative discontinuity", "method": {"name": "the GLLB-SC potential, starting from the crystal as relaxed in r²SCAN", "program": "GPAW 26.7.0", "run_in": "GLLB-SC", "in_general": "Kuisma and colleagues' potential (2010) models exact exchange, and jumps when an electron is added. It runs self-consistently on the ground state's structure, in any antiferromagnetic order, without spin–orbit coupling. Against measured gaps (Tran and Blaha's list, 2017), at measured cells, ours err by 0.35 eV without bias for 29 common s–p semiconductors. They average 0.8 eV too high for 19 wide-gap insulators, and 0.9 too low for four copper(I) compounds. GPAW gives the levels and the discontinuity, and our own scripts find the band edges. Any check in JDFTx uses pseudopotentials from an atomic solver of our own, since it can't read GPAW's files."}, "structure": {"cell": {"a": 11.636, "b": 7.111, "c": 13.756, "beta": 106.98}, "sites": [["Rb", "2a", 0, 0, 0], ["Rb", "4c", 0.1795, 0.145, 0.7873], ["Rb", "4c", 0.2019, 0.3383, 0.4112], ["Li", "4c", 0.0805, 0.5249, 0.5946], ["Li", "4c", 0.2084, 0.3115, 0.046], ["Li", "4c", 0.2254, 0.6758, 0.7678], ["B", "2b", 0, 0.1488, 0.5], ["B", "4c", 0.0053, 0.8547, 0.4093], ["B", "4c", 0.0127, 0.7161, 0.7654], ["B", "4c", 0.0485, 0.4173, 0.164], ["B", "4c", 0.1457, 0.5602, 0.9257], ["B", "4c", 0.1572, 0.9091, 0.3162], ["O", "2b", 0, 0.3376, 0.5], ["O", "2b", 0, 0.7477, 0.5], ["O", "4c", 0.0462, 0.0453, 0.5892], ["O", "4c", 0.0517, 0.5333, 0.2454], ["O", "4c", 0.0629, 0.4119, 0.9144], ["O", "4c", 0.0633, 0.75, 0.6813], ["O", "4c", 0.07, 0.8637, 0.2253], ["O", "4c", 0.1181, 0.7105, 0.8587], ["O", "4c", 0.1305, 0.8771, 0.4067], ["O", "4c", 0.1408, 0.3125, 0.1587], ["O", "4c", 0.2362, 0.4805, 0.6831], ["O", "4c", 0.2504, 0.0558, 0.0012]], "relaxed_in": "r²SCAN", "starting_structure": "a measured one from the Crystallography Open Database"}, "values": {"band_gap_in_GLLB-SC_in_eV": 8.77, "excess_of_the_least_direct_gap_over_the_band_gap_in_GLLB-SC_in_eV": 0.09}, "notes_on_the_results": {"notes": ["Band gap in GLLB-SC, by GPAW, on the structure that r²SCAN gave: 8.77 eV, indirect, from a point near k = (0, 0.67, 0) to Γ. The least direct gap is 8.86 eV, at Γ. Here k is in the reciprocal axes of the conventional cell.", "The Kohn–Sham levels lie 6.35 eV apart, and the derivative discontinuity raises the empty ones by 2.43 eV.", "Band gap in r²SCAN itself, by our DFT code in the ground state: 4.99 eV, indirect, from a point near k = (0, 0.67, 0) to Γ."]}, "run_times": {"this_calculation": ["GPAW, GLLB-SC ground state and band-edge search (44 atoms, 24 k-points): 1.9 h on 16 vCPUs (AMD EPYC)."]}}